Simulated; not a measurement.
{"formula": "(H3O)LiSO4", "space_group": "Pna2_1", "property": "point defect", "of": {"defect": "Na on Li's site"}, "method": {"name": "r²SCAN supercell at one k-point, searched from several starting structures in PBEsol, corrected for its size, and set against HSE06's band edges", "program": "VASP 6.6.1, with our DFT code for the band edges and the permittivity, and pydefect 0.10.1 for the correction"}, "notes": ["Charges from +2 to −2 were calculated, in a supercell of 80 atoms whose images lie 10.1 Å apart. There, at one mean-value k-point, away from Γ, VASP relaxed 15 defect structures with PBEsol, and then, with r²SCAN, the best at each charge that the defect held. A relaxation stops, often at its first step in the second functional, once it is predicted to gain under 4 meV more in the first or 8 meV in the second, and that gain is counted. One that runs out of steps may have up to 50 meV left. The size correction (after Kumagai and Oba) uses a static permittivity of 5.0 to 6.6 by axis.", "H₂ and O₂ are taken as no richer than at 1000 K and 1 bar, and all else is at 0 K.", "An electron that might trap itself beside it wasn't sought. Only the nearest neighbours are listed, so longer bonds may be left out. HSE06 often makes so wide a gap too narrow, by a few tenths of an eV or, in the widest, by over 2 eV, so levels may lie further from one edge or both than is given, and one just inside the true gap may be missed. The edges' error also passes into the formation energies of charged states, and of those with a shallow or localised carrier.", "The remaining notes are on the crystal's structure and ground state.", "The gap in r²SCAN is typically 20 to 30% too narrow, by our tests."], "caution": "Some of these results are doubtful; see the notes after them.", "values": {"host_band_gap_eV": 7.69, "stable_charges": [0], "transition_levels": [], "formation_energy_with_fermi_level_at_valence_band_top_eV": {"0": 0.41}, "formation_energy_with_fermi_level_in_mid_gap_eV": 0.41, "growth_for_these_energies": {"favours_the_defect": "most", "chemical_potentials_from_elements_at_0_K_eV": {"Na": -3.45, "Li": -3.57}, "in_equilibrium_with": ["the phases into which the crystal would decompose, in its place", "solid (H₅O₂)₂(SO₄) from the Materials Project", "solid (H₃O)HSO₄ from the Materials Project", "solid Li₂SO₄ from the Materials Project", "solid NaHSO₄ from the Materials Project"]}}, "structure": {"cell": {"a": 8.425, "b": 8.345, "c": 5.622}, "sites": [["Li", "4a", 0.1989, 0.0825, 0], ["H", "4a", 0.01, 0.1793, 0.4846], ["H", "4a", 0.0926, 0.6471, 0.923], ["H", "4a", 0.1003, 0.3388, 0.3594], ["S", "4a", 0.1891, 0.9361, 0.5024], ["O", "4a", 0.0133, 0.2995, 0.4678], ["O", "4a", 0.0221, 0.9887, 0.5301], ["O", "4a", 0.1984, 0.7753, 0.4032], ["O", "4a", 0.2319, 0.554, 0.8396], ["O", "4a", 0.2322, 0.4427, 0.2392]], "relaxed_in": "r²SCAN", "starting_structure": "a calculated one from the Materials Cloud three-dimensional crystals database, as copied in the data set Massive Atomic Diversity"}, "ground_state": {"method": "r²SCAN", "program": "our DFT code", "energy_above_hull_meV_per_atom": 10, "magnetic_order": "none"}, "notes_on_the_results": {"notes": ["Aligned by the mean electrostatic potential, HSE06's valence-band top lies 0.85 eV below r²SCAN's, and its conduction-band bottom 0.37 eV above r²SCAN's, whose gap is 6.46 eV with the supercell's settings. Unless it is said below, a deep level stays put while those edges move, so its depth changes by that edge's shift.", "At a charge of 0, it has 4 O at 2.17 to 2.24 Å, where Li had 4 O at 1.91 to 2.01 Å. At a charge of +1 the defect has the localised hole. It is shared by two O, which close from 2.41 to 2.24 Å and hold 53% and 37% of its orbital. Farther out, one Na at 3.45 Å moves most, by 0.63 Å.", "These energies put the crystal 10 meV per atom above its competing phases of other formulas, which is within the functional's error, so it is taken as level with them, which narrows the chemical potentials' range or fixes them.", "The following capture's numbers are only for information, and aren't settled, since the energy of one of its two charges isn't. At a charge of +1 the defect can capture an electron from the conduction-band bottom, which frees 6.31 eV. The atoms then move, by 4.2 amu^½ Å in mass-weighted distance, and give 1.63 eV to phonons, so the emission peaks at 4.68 eV. Of that relaxation, 0.56 eV is the correction for the cell's size, mostly for the ions' polarisation beyond it. The motion and its forces are only those within the cell. By the forces that set off that motion, the phonons' mean energy is 118 meV, and so the Huang–Rhys factor is 14. That makes the band 1.03 eV wide at half its height in the cold, and 1.04 eV at 300 K. The two states' parabolas cross 3.4 eV up, which is the classical barrier to capture without light. Any error in HSE06's gap passes into these energies.", "A hole traps itself beside it by 1.38 eV, and in the perfect crystal by 1.46 eV, so the defect hardly binds it, and the energy and levels at a charge of +1 aren't counted.", "These numbers aren't settled, and are only for information. With the Fermi level at the valence-band top, the formation energy came out at −0.97 eV at a charge of +1. A localised carrier's energy is from an orbital of the distorted cell without it, and moves with its band edge from r²SCAN to HSE06. Counted from the valence-band top, the runs put the level (+1/0) at 1.38 eV."], "on_the_method": {"known_error": "This sort of defect wasn't checked systematically, but donors' levels deeper than 0.1 eV were 0.4 eV from measured ones on average, and anion vacancies' 0.6 eV; formation energies were 0.5 eV off for Schottky and Frenkel pairs, nearly all in halides, and a like calculation of neutral oxygen vacancies was 0.8 eV off."}}, "run_times": {"this_property": ["Our DFT code, r²SCAN single point, 2 runs (40 atoms): 11 s (24 k-points) and 45 s (120 k-points) on 4 vCPUs (Intel Xeon 6975P-C).", "Our DFT code, HSE06 single point (40 atoms, 16 k-points): 60 s on 16 vCPUs (AMD EPYC).", "Our DFT code, r²SCAN single point with band energies (40 atoms, 54 k-points, bands at 4 k-points): 14 s on 16 vCPUs (AMD EPYC).", "Our DFT code, r²SCAN DFPT Γ-point phonons, permittivity and Born charges with their ground state (40 atoms, 24 k-points, further k-points of its own for the field's response): 3.0 min on 4 vCPUs (AMD EPYC 9R45).", "pydefect, finite-size charge corrections, 16 runs: 2 to 4 s each on 4 vCPUs, summing to 34 s.", "Its runs, timed or not, include those on the perfect crystal, and any on an element, but not those behind its hull of competing phases."]}}